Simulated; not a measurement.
{"formula": "Np2Se5", "space_group": "P4_2/nmc", "property": "plasma frequency and Fermi velocity", "method": {"name": "r²SCAN", "program": "The DFT code and BoltzTraP2 26.3.1", "known_error": "In our tests on 28 metals, its plasma frequencies missed the measured ones by 13% in the median and were mostly too high, most of all in the magnets Fe and FeSn, at 1.7 and 2.6 times the measured."}, "notes": ["BoltzTraP2 interpolated the bands from 440 irreducible k-points. The sums over the Fermi surface are at 300 K, without spin–orbit coupling. The plasma frequency is Drude's, unscreened. All electrons are taken to have one mean free path λ, which isn't calculated. Correlations that make electrons heavier are left out.", "In reality an actinide's 5f bands are much changed by spin–orbit coupling and by correlation, which are left out, so these figures are only a rough guide wherever those bands reach the Fermi level.", "These are the figures of the magnetic order that is given, and can change much with that order.", "The remaining notes are on the crystal's structure and ground state.", "A partly filled 5f shell has several states in r²SCAN, and a calculation can end in one that is up to 0.1 eV per atom above the lowest, with another gap and another ranking of the magnetic orders.", "The ground state's moments on neptunium are the spins alone, without the orbital moments that spin–orbit coupling brings. The real moments on neptunium, and their order, may be quite different, or they may vanish.", "r²SCAN puts the filled 5f levels of neptunium too high and the empty ones too low, which can close a gap, and then makes its magnetic order unreliable.", "r²SCAN can give a metal moments that are too large, or that the real one lacks, and can choose the wrong order."], "caution": "The crystal's structure or ground state is in some doubt; see the notes after the results.", "structure": {"origin_choice": 2, "cell": {"a": 5.489, "c": 10.925}, "sites": [["Np", "4d", 0.25, 0.25, 0.1493], ["Se", "2a", 0.75, 0.25, 0.75], ["Se", "8g", 0.25, 0.508, 0.8969]], "relaxed_in": "r²SCAN", "starting_structure": "a measured one from the Crystallography Open Database"}, "values": {"plasma_frequency_eV": 3.94, "rms_fermi_velocity_1e5_m_per_s": 4.65, "resistivity_times_mean_free_path_1e-16_ohm_m2": 25.1, "lowest_plasma_frequency_eV": 0.72, "highest_plasma_frequency_eV": 4.8, "resistivity_times_mean_free_path_along_best_axis_1e-16_ohm_m2": 18.0, "resistivity_times_mean_free_path_along_worst_axis_1e-16_ohm_m2": 120, "spin_polarisation_of_current_percent": -57}, "ground_state": {"method": "r²SCAN", "program": "dft", "energy_above_hull_meV_per_atom": 13, "magnetic_order": "ferromagnetic", "kind_of_order_is_decided_in_this_method": false}, "notes_on_the_results": {"notes": ["The plasma frequency is 4.80 eV in the ab plane and 0.72 along c, with a root mean square of 3.94.", "The resistivity times λ is 18.0 × 10⁻¹⁶ Ω m² in the ab plane and 120 along c, with a harmonic mean of 25.1.", "The mean plasma frequency is 1.82 eV for the majority spin and 3.49 eV for the minority spin, which add in squares. In these sums the two spins have 0.60 and 0.05 states per eV and atom, with root-mean-square velocities of 2.24 and 14.8 × 10⁵ m/s. With one relaxation time, the current's spin polarisation is 57%, in favour of the minority spin.", "The remaining notes are on the crystal's structure and ground state.", "The magnetic order is undecided, since the states that were compared may fill their orbitals differently."]}, "run_times": {"this_property": ["r²SCAN single point with band energies, 7 runs (14 atoms, 294 k-points, spin-polarised): from 55 s (bands at 32 k-points) to 3.5 min (bands at 440 k-points) on 16 vCPUs (AMD EPYC), summing to 14 min.", "BoltzTraP2, band interpolation and Boltzmann transport, 4 runs (14 atoms, 20 bands): from 26 s (175 irreducible k-points) to 38 s (440 irreducible k-points) on 4 vCPUs, summing to 2.1 min.", "Together these used 3.8 vCPU-hours."]}}